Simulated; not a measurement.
{"formula": "Sc3NiRh", "space_group": "P2_1/m", "property": "relaxed structure and formation energy", "method": {"name": "r²SCAN", "program": "dft", "known_error": "On alloys and other crystals with few anions or none in our tests, it missed measured formation enthalpies by 0.05 eV per atom and volumes by 1.5% on average. Its competing phases and elements may have used any of our builds. Put on one zero, their energies agreed within 0.13 meV per atom in nine of ten, but about one magnetic run in fifty ended in another state."}, "notes": ["A learned potential took the relaxation's first steps, and DFT finished it. No distortion of lower symmetry was looked for, except any that an order of spins or orbitals brings, so the crystal may be unstable against one.", "The hull is built from a list of measured and predicted phases of these elements, in the same method. Most of those were relaxed by a learned potential and then loosely by DFT, which in a few left the potential's cell as it was.", "In our tests the cohesive energies of 22 transition metals missed by 0.4 eV per atom on average, and a compound carries its elements' errors in proportion.", "The states at the Fermi level are averaged over about 0.1 eV.", "A label such as Sc1 counts that element's sites, in the structure's order.", "The formation energy is relative to hcp Sc (ferromagnetic in r²SCAN, unlike the real metal; the moments lower that metal by about 40 meV per Sc atom), ferromagnetic fcc Ni and fcc Rh.", "Our list of phases has no other structure of this formula, so none was compared."], "structure": {"cell": {"a": 6.67, "b": 3.899, "c": 7.583, "beta": 109.93}, "sites": [["Sc", "2e", 0.0859, 0.25, 0.2327], ["Sc", "2e", 0.3077, 0.25, 0.9265], ["Sc", "2e", 0.6391, 0.25, 0.4019], ["Ni", "2e", 0.0606, 0.25, 0.5866], ["Rh", "2e", 0.6516, 0.25, 0.8116]], "relaxed_in": "r²SCAN", "before_relaxation": {"source": "a calculated one from the Alexandria database", "space_group": "P2_1/m", "cell": {"a": 6.568, "b": 4.095, "c": 7.431, "beta": 110.1}, "sites": [["Sc", "2e", 0.0786, 0.25, 0.2336], ["Sc", "2e", 0.3112, 0.25, 0.9301], ["Sc", "2e", 0.6392, 0.25, 0.4034], ["Ni", "2e", 0.0627, 0.25, 0.5861], ["Rh", "2e", 0.6586, 0.25, 0.8111]]}}, "values": {"formation_energy_eV_per_atom": -0.582, "energy_above_hull_meV_per_atom": 50, "cohesive_energy_eV_per_atom": 5.02, "band_gap_eV": 0.0, "states_at_fermi_level_per_eV_per_atom": 0.64, "unenhanced_sommerfeld_coefficient_mJ_per_K2_per_mol_of_atoms": 1.51, "density_g_per_cm3": 5.31, "volume_Å3_per_atom": 18.54, "magnetic_order": "none", "dimensions_of_bonding": 3, "is_polar": false, "nearest_neighbours_Å": {"Ni–Ni": 2.34, "Sc–Ni": 2.54, "Sc–Rh": 2.72}, "neighbours": {"Sc1": "3 Rh (2 at 2.72 and 1 at 3.50 Å), 3 Ni at 2.75 Å and 7 Sc at 3.15 to 3.62 Å", "Sc2": "1 Ni at 2.54 Å, 3 Rh (1 at 2.72 and 2 at 2.73 Å) and 8 Sc at 3.11 to 3.53 Å", "Sc3": "3 Ni (1 at 2.68 and 2 at 2.78 Å), 3 Rh (2 at 2.84 and 1 at 3.08 Å) and 9 Sc at 3.28 to 3.62 Å", "Ni": "2 Ni at 2.34 Å and 7 Sc at 2.54 to 2.78 Å", "Rh": "9 Sc (8 at 2.72 to 3.08 and 1 at 3.50 Å)"}, "shortest_distances_of_other_pairs_Å": {"Ni–Rh": 3.68, "Rh–Rh": 3.9}, "lowest_mixture_of_other_formulas": [{"formula": "Sc2Ni", "space_group": "Pnma", "share_of_atoms": 0.6, "formation_energy_eV_per_atom": -0.337, "structure_is_by_analogy": true}, {"formula": "ScRh", "space_group": "Pm-3m", "share_of_atoms": 0.4, "formation_energy_eV_per_atom": -1.075, "structure_is_from": "the Materials Project"}], "energy_above_that_mixture_meV_per_atom": 50}, "notes_on_the_results": {"notes": ["No lower state came from starting with parallel or opposed spins."]}, "run_times": {"relaxation_and_ground_state": ["The learned potential PET-OMat, first guess at the structure, which DFT may not use (10 atoms): 8 s on 4 vCPUs (AMD EPYC).", "r²SCAN single point, 2 runs (10 atoms): 12 s (180 k-points, light settings) and 18 s (54 k-points, spin-polarised) on 4 vCPUs (AMD EPYC).", "r²SCAN single point, 10 runs (10 atoms): from 8 s to 15 s (both of those: 180 k-points, spin-polarised, light settings) on 16 vCPUs (AMD EPYC), summing to 1.9 min.", "r²SCAN relaxation (10 atoms, 200 k-points, 11 steps): 22 s on 16 vCPUs (AMD EPYC).", "r²SCAN single point with band energies (10 atoms, 240 k-points, bands at 338 k-points): 15 s on 16 vCPUs (AMD EPYC).", "Together these used 43 vCPU-minutes."]}}